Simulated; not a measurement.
{"film": "hydrogenated amorphous carbon (a-C:H) with 36% H", "guest": "Cd", "charge": "0", "method": "Plane-wave PAW DFT in our DFT code, at Γ, in fixed periodic cells with one added atom of the guest. Many starts were proposed by a learned potential, and r²SCAN found every structure here, with a cutoff of 330 eV, coarse grids and a held total spin. Energies are single points at those structures, with a free spin and the program's search for lower electronic states, in r²SCAN, r²SCAN+rVV10 and PBEsol at 570 eV, and in HSE06 and DD-PBE0 at 510 eV. (The cutoffs are smooth, and the program's warnings quote their upper ends, 10% higher.) Another method may prefer another site, spin or path than r²SCAN's. DD-PBE0 is PBE0 with 1/ε∞ of exact exchange, here 0.27. A full shell with a wide gap was tested for a magnetic state only in r²SCAN. There is no spin–orbit coupling, and no thermal or zero-point term. A cell's highest filled and lowest empty Kohn–Sham levels are given where they lie at the guest, shifted for its images, which can put them outside the gap.", "cells": "The film is modelled by 5 periodic cells, with no surface, which were chosen from 12 for a low energy and a wide gap. Each was built from chosen groups, with no dangling bond, by Wooten, Winer and Weaire's bond switching on our own rough springs, at a chosen 1.75 g/cm³, so its chemistry is assumed, and a deposited film has more defects. The learned potential PET-MAD-S 1.6 then relaxed each, with or without a brief anneal, and kept whichever of 20 or more local disturbances lowered it, and r²SCAN+rVV10 relaxed it to zero stress. This record uses 2 of them.", "check_against_measurements": "This film and charge haven't been checked. In the method's main check, which it missed, singly charged ions' barriers in SiO₂ and As₂Se₃ were about a quarter too low. Six looser comparisons were from 56% too low to 31% too high, and four disputed or doubtful measurements were missed by factors of 2 to 9.", "known_errors": "Cells' barriers scatter by a median 21% of their mean. A missed chain leaves a barrier too high, and a missed site too low. Searched twice as hard from another seed, 11 barriers under 2.8 eV moved by a mean of 7% (37% at worst). Higher ones are usually too high: 11 moved by a mean of 12% (39% at worst), mostly downwards. The RPA, at r²SCAN's structures, differed from 113 full shells' barriers by a mean of 4%, and VASP's r²SCAN from 14 barriers by 1%. In cells four times as large, 9 barriers at charge +1 moved by a mean of 1.4%, and 3 other saddles weren't found again. Real films have rarer and deeper traps, and other defects, than a few small cells do.", "film_alone": {"atoms_in_a_cell": {"C": 96, "H": 54}, "density_g_per_cm3": 1.75, "r²SCAN_permittivity_at_Γ_as_a_median_of_three_cells": {"static": 3.82, "optical": 3.73}, "gap_at_Γ_eV": {"r²SCAN": 2.42, "r²SCAN+rVV10": 2.41, "PBEsol": 2.22, "HSE06": 3.15, "DD-PBE0": 4.03}}, "definitions": "A cell's barrier is the highest top on the lowest chain of hops found that takes the guest from its lowest site to a site at least 10 Å away, and counts from the lowest site. The search, in r²SCAN, pulled the guest from the low sites in many directions, ran elastic bands between some of them, converged the saddles that mattered, and relaxed to both sides of each. The other methods were run only at the first site and r²SCAN's one or two highest tops, so they can miss their own highest. It's that atom's own barrier, with no field and no other defect. The charge is the whole cell's, and the barrier has no correction for its images. The film's strain energy is that of its atoms as they stand, with the guest taken away, over the untouched film. Its lasting change compares the last site with the first, each emptied and relaxed. Two of the film's atoms count as bonded up to 0.33 Å over their covalent radii's sum, unless both are Si, Ge, B or P and they share two or more N, O or C neighbours. A bond is listed as broken or made only if their distance also changes by over 0.5 Å, and a metal's contacts with metals, Si or Ge aren't listed.", "this_charge's_mean_energy_over_the_stablest_at_mid-gap_eV": {"r²SCAN": 0.0, "HSE06": 0.0}, "mean_barrier_eV": {"r²SCAN": 1.9, "r²SCAN+rVV10": 1.89, "PBEsol": 1.57, "HSE06": 2.02, "DD-PBE0": 2.04}, "methods_spread_percent_of_r²SCAN's": 25, "methods_agree_on_the_cells'_order": true, "rates": {"about": "log₁₀ of the rate a second of such a move, from each method's mean barrier, with an assumed prefactor of 10¹³ a second, no field, and the film and the charge unchanged. An error of 0.2 eV is 1.5 powers of ten at 400 °C.", "100 °C": {"r²SCAN": -12.7, "r²SCAN+rVV10": -12.5, "PBEsol": -8.2, "HSE06": -14.3, "DD-PBE0": -14.6, "r²SCAN's_slowest_and_fastest_cells": [-15.3, -10.0]}, "400 °C": {"r²SCAN": -1.2, "r²SCAN+rVV10": -1.2, "PBEsol": 1.2, "HSE06": -2.1, "DD-PBE0": -2.3, "r²SCAN's_slowest_and_fastest_cells": [-2.7, 0.3]}}, "by_cell": {"cell 1": {"search": "15 paths that a learned potential proposed, 211 pulls (5 of them drawing together atoms of the film that had lost a bond) and 14 bands met 74 sites and 43 converged saddles, in 10,494 force calls, of which the last 3,790 gained little or nothing.", "barrier_eV": {"r²SCAN": 2.1, "r²SCAN+rVV10": 2.07, "PBEsol": 1.76, "HSE06": 2.23, "DD-PBE0": 2.26}, "r²SCAN": {"lowest_site": {"film's_bonds_changed": {"broken": {"C–H": 1}, "made": {"C–H": 1}}, "neighbours_Å": "H 2.33", "guest's_Bader_charge_e": 0.14, "cell's_moment_μB": 0, "film's_strain_energy_eV": -0.94, "atoms_within_3.6_Å_of_the_guest_xyz": "H -1.60 -1.13 1.27; H 1.74 1.01 -1.56; H -1.32 -2.26 -0.58; H -1.64 1.98 -1.16; H 0.13 -2.02 -1.96; H 0.51 -0.56 -2.84; H 0.38 -1.15 2.74; C 1.95 1.66 1.62; C 2.79 0.90 0.91; H -2.13 2.25 0.50; H 1.47 1.23 2.50; H 2.33 -0.93 1.92; H -2.63 0.78 1.76; C 0.00 -1.52 -2.92; C -1.78 2.76 -0.40; H -0.40 2.70 1.90; C -2.67 -1.35 1.47; C -0.41 3.38 -0.13; C -2.39 -2.34 -0.79; C 3.18 -0.48 1.41; C 2.68 1.57 -1.66"}, "highest_top": {"distance_from_the_lowest_site_Å": 5.2, "film's_bonds_changed_since_then": "none", "neighbours_Å": "H 2.22, H 2.24, H 2.31, C 2.46, C 2.56", "guest's_Bader_charge_e": 0.37, "cell's_moment_μB": 0, "film's_strain_energy_eV": -0.09, "atoms_within_3.6_Å_of_the_guest_xyz": "H 0.15 1.37 1.74; H 1.08 -1.56 1.20; H -0.98 2.03 0.51; C 1.95 -0.94 1.05; H -1.78 -0.03 1.70; C -1.55 0.74 -1.77; H -2.20 0.02 -1.28; C -0.38 0.27 -2.52; C 0.20 -0.96 -2.75; C 0.88 -2.59 -1.16; C 2.72 -1.22 -0.03; C -0.07 -2.20 -2.04; H 0.76 2.94 -0.54; C 0.33 1.43 2.81; H -0.60 -1.70 2.65; C -1.85 2.07 -1.74; C -1.88 2.61 0.74; C -2.08 0.65 2.50; C 2.40 -0.27 2.32; C 2.32 -2.13 -1.18; H -2.93 -1.82 -0.35; C 0.38 1.26 -3.24; H 0.68 -3.46 -0.56"}, "hops": [{"top_eV": 1.14, "neighbours_at_the_top_Å": "H 2.15, H 2.34, C 2.57, C 2.78, C 2.79", "next_site_eV": 0.93, "neighbours_there_Å": "H 2.13, C 2.49, C 2.51", "guest_moves_Å": 3.6, "film's_largest_move_Å": 0.2}, {"top_eV": 2.1, "neighbours_at_the_top_Å": "H 2.22, H 2.24, H 2.31, C 2.46, C 2.56", "next_site_eV": 0.67, "neighbours_there_Å": "H 2.34, C 2.76", "guest_moves_Å": 4.8, "film's_largest_move_Å": 1.1}, {"top_eV": 0.83, "neighbours_at_the_top_Å": "H 2.32, H 2.35", "next_site_eV": 0.01, "neighbours_there_Å": "none (the nearest is H at 2.59)", "guest_moves_Å": 3.6, "film's_largest_move_Å": 1.0}], "film's_bonds_changed_at_the_end": "none", "lasting_change_in_the_film_eV": 0.0}}, "cell 2": {"search": "133 pulls and 25 bands met 38 sites and 6 converged saddles, in 3,851 force calls, until nothing was left to try.", "barrier_eV": {"r²SCAN": 1.7, "r²SCAN+rVV10": 1.71, "PBEsol": 1.38, "HSE06": 1.81, "DD-PBE0": 1.82}, "r²SCAN": {"lowest_site": {"film's_bonds_changed": "none", "neighbours_Å": "none (the nearest is H at 2.74)", "guest's_Bader_charge_e": 0.1, "cell's_moment_μB": 0, "film's_strain_energy_eV": 0.01, "atoms_within_3.6_Å_of_the_guest_xyz": "H 0.41 -2.71 0.07; H -1.09 2.51 -0.22; H 2.02 -1.92 0.48; H 0.22 1.91 -2.22; H -2.82 0.27 -0.87; H 2.70 0.85 -1.01; C 0.92 -1.92 2.33; H 1.56 2.76 -0.42; H -0.61 0.16 3.22; C 2.10 -2.27 1.51; C -2.49 -2.28 0.81; H 2.53 0.12 2.38; C -2.70 -1.34 1.76; C -3.28 -0.15 1.20; C -3.46 -0.44 -0.31; C -2.97 -1.86 -0.44; C -0.25 -2.56 2.46"}, "highest_top": {"distance_from_the_lowest_site_Å": 6.4, "film's_bonds_changed_since_then": "none", "neighbours_Å": "H 2.04, H 2.10, H 2.13, H 2.25", "guest's_Bader_charge_e": 0.2, "cell's_moment_μB": 0, "film's_strain_energy_eV": 0.38, "atoms_within_3.6_Å_of_the_guest_xyz": "H -0.61 0.80 -1.78; H 1.87 -0.71 0.62; H -1.88 0.74 0.70; H 0.14 -1.01 2.01; H 0.80 1.83 -1.45; H -1.93 -0.84 1.52; H -0.03 -2.56 0.44; H 2.07 -0.25 -1.55; H -0.62 -1.34 -2.16; C 2.24 -0.68 1.66; C 1.06 -0.99 2.62; C -2.42 1.66 0.73; C -1.30 1.21 -2.52; H 1.73 -1.95 -1.80; H 0.50 0.98 3.06; H 2.70 1.44 1.17; C 2.10 -1.04 -2.30; C -0.39 -1.06 -3.19; C -2.59 1.26 -1.85; H 2.83 1.89 -0.75; C 0.79 2.45 -2.35; C 2.92 0.63 1.85; C -2.46 -0.70 2.44; C 0.04 -3.41 1.12; C -2.80 2.17 -0.64"}, "hops": [{"top_eV": 1.7, "neighbours_at_the_top_Å": "H 2.04, H 2.10, H 2.13, H 2.25", "next_site_eV": 1.45, "neighbours_there_Å": "H 2.15, H 2.21, H 2.23", "guest_moves_Å": 7.4, "film's_largest_move_Å": 1.1, "lesser_sites_passed": 1}, {"top_eV": 1.63, "neighbours_at_the_top_Å": "H 2.04, H 2.11, H 2.35", "next_site_eV": 0.98, "neighbours_there_Å": "H 2.13", "guest_moves_Å": 5.4, "film's_largest_move_Å": 0.9, "lesser_sites_passed": 1}], "film's_bonds_changed_at_the_end": "none", "lasting_change_in_the_film_eV": 0.0}}}, "run_times": ["further relaxations at one charge, in r²SCAN at the searches' cutoff, in our DFT code, 2 runs (151 atoms): 70 to 82 s each on one H100.", "a stretch of the search for hops, in r²SCAN at the searches' cutoff, in our DFT code, 3 runs (151 atoms): 272 to 456 s each on one H100.", "searches for saddles and their ends with a learned potential, and not DFT, 2 runs (151 atoms): 192 to 265 s each on one shared H100.", "saddles from proposed paths, in r²SCAN at the searches' cutoff, in our DFT code (151 atoms): 259 s on one H100.", "single points in r²SCAN, with the search for lower states, in our DFT code, 5 runs (150 to 151 atoms): 89 to 346 s each on 8 vCPUs (AMD EPYC 9755).", "single points in r²SCAN, then r²SCAN+rVV10, then PBEsol, with the search for lower states, in our DFT code, 5 runs (151 atoms): 80 to 136 s each on 8 vCPUs (AMD EPYC 9755).", "single points in HSE06, then DD-PBE0, with the search for lower states, in our DFT code, 5 runs (151 atoms): 13 to 43 s each on one H100.", "relaxations of the film with the guest taken out, in r²SCAN at the searches' cutoff, in our DFT code, 2 runs (150 atoms): 88 to 115 s each on 4 vCPUs (AMD EPYC 9755)."]}